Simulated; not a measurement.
{"formula": "Sc2HfP2", "space_group": "P4/mbm", "property": "relaxed structure and formation energy", "method": {"name": "r²SCAN", "program": "dft", "known_error": "On compounds other than oxides and halides in our tests, it missed measured formation enthalpies by 0.06 eV per atom and volumes by 1.6% on average. Its competing phases and elements may have used any of our builds. Put on one zero, their energies agreed within 0.13 meV per atom in nine of ten, but about one magnetic run in fifty ended in another state."}, "notes": ["A learned potential took the relaxation's first steps, and DFT finished it. No distortion of lower symmetry was looked for, except any that an order of spins or orbitals brings, so the crystal may be unstable against one.", "The values with spin–orbit coupling rest on a further run, with no atom moved and the spins started along c. All the others leave it out.", "The hull is built from a list of measured and predicted phases of these elements, in the same method. Most of those were relaxed by a learned potential and then loosely by DFT, which in a few left the potential's cell as it was.", "In our tests the cohesive energies of 22 transition metals missed by 0.4 eV per atom on average, and a compound carries its elements' errors in proportion.", "The states at the Fermi level are averaged over about 0.1 eV.", "The formation energy is relative to hcp Sc (ferromagnetic in r²SCAN, unlike the real metal; the moments lower that metal by about 40 meV per Sc atom), hcp Hf and black P (measured enthalpies usually start from red P or else from white P, which lies higher).", "Our list of phases has no other structure of this formula, so none was compared."], "caution": "Some of these results are doubtful; see the notes after them.", "values": {"formation_energy_eV_per_atom": -1.302, "energy_above_hull_meV_per_atom": 79, "cohesive_energy_eV_per_atom": 5.54, "band_gap_eV": 0.0, "states_at_fermi_level_per_eV_per_atom": 0.49, "unenhanced_sommerfeld_coefficient_mJ_per_K2_per_mol_of_atoms": 1.16, "density_g_per_cm3": 6.14, "volume_Å3_per_atom": 17.87, "magnetic_order": "antiferromagnetic", "kind_of_order_is_decided_in_this_method": true, "net_moment_μB_per_formula_unit": 0.0, "formation_energy_with_spin_orbit_eV_per_atom": -1.302, "band_gap_with_spin_orbit_eV": 0.0, "states_at_fermi_level_with_spin_orbit_per_eV_per_atom": 0.49, "dimensions_of_bonding": 3, "is_polar": false, "nearest_neighbours_Å": {"Sc–P": 2.65, "Hf–P": 2.67}, "neighbours": {"Sc": "6 P (2 at 2.65 and 4 at 2.81 Å), 3 Sc (1 at 3.07 and 2 at 3.63 Å) and 4 Hf at 3.21 Å [distorted ScP₆ trigonal prism]", "Hf": "4 P at 2.67 Å, 8 Sc at 3.21 Å and 2 Hf at 3.63 Å", "P": "6 Sc (2 at 2.65 and 4 at 2.81 Å) and 2 Hf at 2.67 Å"}, "lowest_mixture_of_other_formulas": [{"formula": "ScP", "space_group": "Fm-3m", "share_of_atoms": 0.4, "formation_energy_eV_per_atom": -1.693, "structure_is_from": "the Materials Project"}, {"formula": "Sc3P2", "space_group": "Pnma", "share_of_atoms": 0.333, "formation_energy_eV_per_atom": -1.425, "structure_is_from": "the Materials Project"}, {"formula": "Hf3P", "space_group": "P4_2/n", "share_of_atoms": 0.267, "formation_energy_eV_per_atom": -0.86, "structure_is_from": "the Materials Project"}], "energy_above_that_mixture_meV_per_atom": 79}, "structure": {"cell": {"a": 7.012, "c": 3.634}, "sites": [["Sc", "4g", 0.155, 0.655, 0], ["Hf", "2b", 0, 0, 0.5], ["P", "4h", 0.3493, 0.8493, 0.5]], "relaxed_in": "r²SCAN", "before_relaxation": {"source": "a calculated one from the Alexandria database", "space_group": "P4/mbm", "cell": {"a": 7.009, "c": 3.629}, "sites": [["Sc", "4g", 0.1573, 0.6573, 0], ["Hf", "2b", 0, 0, 0.5], ["P", "4h", 0.3531, 0.8531, 0.5]]}}, "notes_on_the_results": {"notes": ["Through its 6 P, Sc shares faces with 3 Sc, edges with 6 Sc and 4 Hf, and corners with 8 Sc (Sc–P–Sc 146°) and 4 Hf. Through its 4 P, Hf shares edges with 8 Sc, and corners with 8 Sc and 4 Hf (Hf–P–Hf 137°).", "Only some starts reach its moments, and DFT often gives such a metal moments that the real one lacks, so this one's may not be real."]}, "run_times": {"relaxation_and_ground_state": ["The learned potential PET-MAD, first guess at the structure, which DFT may not use (10 atoms): 16 s on 4 vCPUs (AMD EPYC).", "r²SCAN single point, 11 runs: from 9 s (10 atoms, 72 k-points, spin-polarised) to 40 s (20 atoms, 96 k-points, spin-polarised, light settings) on 4 vCPUs, summing to 3.7 min.", "r²SCAN single point, 7 runs (spin-polarised): from 8 s (10 atoms, 504 k-points) to 82 s (20 atoms, 96 k-points, light settings) on 16 vCPUs, summing to 2.7 min.", "r²SCAN relaxation (10 atoms, 216 k-points, spin-polarised, 5 steps): 20 s on 16 vCPUs (Intel Xeon).", "r²SCAN relaxation (10 atoms, 216 k-points, 5 steps): 37 s on 4 vCPUs (Intel Xeon).", "r²SCAN single point with band energies (10 atoms, 504 k-points, bands at 224 k-points, spin-polarised): 21 s on 16 vCPUs (AMD EPYC).", "r²SCAN single point with density of states (10 atoms, 108 k-points, 864-point k-mesh for the density of states, spin-polarised): 12 s on 16 vCPUs (AMD EPYC).", "r²SCAN+SOC single point with density of states (10 atoms, 108 k-points, 864-point k-mesh for the density of states): 26 s on 16 vCPUs (AMD EPYC).", "Together these used 83 vCPU-minutes."]}}